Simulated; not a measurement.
{"formula": "Bi2Te2S", "space_group": "R-3m", "property": "core-level binding energy in X-ray photoemission", "of": {"line": "Bi 4f7/2"}, "method": {"name": "HSE06 without the valence electrons' spin–orbit coupling, with a core electron taken out of one atom in a supercell of 45 atoms, and the valence electrons relaxed (ΔSCF)", "program": "dft", "known_error": "In our tests without moments, this calculation in HSE06 put 15 measured lines of elements past Ti too low by 0.4 to 2.8 eV, so only differences between one element's crystals should be set against measurements."}, "notes": ["The hole leaves the supercell charged. The DFT code adds 0.11 eV for its periodic images, with the electrons' permittivity of 12.6 to 20.3 that it gives in r²SCAN.", "Counted from the valence band's top, an energy tells as much of that top as of the atom's charge, and a spectrum that is counted from the Fermi level would lie higher.", "If the valence band's top is mainly of the p states of Te, spin–orbit coupling would raise it, and the energy with it, by tenths of an eV.", "The energies are the calculation's own, with no measured line to set their scale. In the supercell, the DFT code's search for a lower state of the electrons was off. Satellites, vibrations and surfaces are left out.", "The remaining notes are on the crystal's structure and ground state.", "The ground state's two gaps alone don't show whether spin–orbit coupling has inverted the bands.", "Without spin–orbit coupling, the gap in r²SCAN+rVV10 of a compound of Pb, Bi or Po can be far wider than the real one, as it is in PbTe and Bi₂Te₃.", "With spin–orbit coupling a gap in r²SCAN+rVV10 is usually too narrow, unless the bands are inverted, so it needn't be nearer the real one than the gap without."], "caution": "The crystal's structure or ground state is in some doubt; see the notes after the results.", "values": {"binding_energy_from_the_valence_band_top_eV": 156.13, "counted_from": "the valence band's top"}, "structure": {"cell": {"a": 4.256, "c": 30.538}, "sites": [["Bi", "6c", 0, 0, 0.3901], ["Te", "6c", 0, 0, 0.2185], ["S", "3a", 0, 0, 0]], "relaxed_in": "r²SCAN+rVV10", "starting_structure": "a measured one from the Crystallography Open Database"}, "ground_state": {"method": "r²SCAN+rVV10", "program": "dft", "energy_above_hull_meV_per_atom": 0, "magnetic_order": "none"}, "notes_on_the_results": {"notes": ["The same calculation in plain r²SCAN gives 157.50 eV. Part of that difference is the core's own, and alike in all of the element's crystals.", "The remaining notes are on the crystal's structure and ground state.", "Learned potentials relaxed some other structures of this formula and put them higher, and DFT didn't calculate them, so one may still be lower."]}, "run_times": {"this_property": ["HSE06 single point (5 atoms, 54 k-points): 12 s on 16 vCPUs (AMD EPYC).", "r²SCAN DFPT permittivity and Born charges with their ground state (5 atoms, 256 k-points, 256-point k-mesh for the density and further k-points of its own for the field's response): 33 s on 16 vCPUs (AMD EPYC).", "pydefect, image-charge correction: 2 s on 4 vCPUs (AMD EPYC).", "HSE06 ΔSCF core-level binding energy from a ground state and a spin-polarised core-hole run (45 atoms, 6 k-points): 50 min on 32 vCPUs (Intel Xeon).", "r²SCAN+rVV10 single point (5 atoms, 54 k-points): 5 s on 4 vCPUs (AMD EPYC).", "r²SCAN single point (5 atoms, 54 k-points): 4 s on 4 vCPUs (AMD EPYC).", "r²SCAN ΔSCF core-level binding energy from a ground state and a spin-polarised core-hole run (45 atoms, 6 k-points): 1.7 min on 16 vCPUs (AMD EPYC).", "Together these used 27 vCPU-hours."]}}